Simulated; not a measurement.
{"formula": "K3Nd2SbTe6", "space_group": "C2/m", "property": "band gap", "method": {"name": "HSE06, without phonons or spin–orbit coupling, but for the values that name the coupling", "program": "our DFT code", "known_error": "In our tests on six semiconductors with 4f electrons in the core, HSE06's gap was narrower than the measured one, mostly an edge of absorption, by 0.35 eV on average and by up to 0.6."}, "notes": ["HSE06's band edges were sought on its k-mesh, at points where the ground state's bands lie at or near their edges, and where its own levels pointed to a narrower gap. So a place that symmetry doesn't fix is usually taken from those bands, and is only rough.", "Real 4f levels can lie within the gap, and absorb light below it.", "Coordinates of k are in the reciprocal axes of the conventional cell.", "The remaining notes are on the crystal's structure and ground state.", "Nd is calculated as trivalent, with its 4f electrons held in the core, so their moment and levels are left out. Its PAW file is pslibrary's, regenerated with an added f projector that was set by agreement with VASP.", "The ground state's values with spin–orbit coupling are our DFT code's without it, plus the changes that VASP finds in r²SCAN, since our DFT code can't add it with our PAW files that hold 4f electrons in the core."], "caution": "The crystal's structure or ground state is in some doubt; see the notes after the results.", "values": {"band_gap_eV": 2.35, "gap_type": "indirect", "valence_top_at": "near k = (0.22, 0, 0)", "conduction_bottom_at": "zone-boundary point k = (0, 1, 0)", "least_direct_gap_eV": 2.47, "least_direct_gap_at": "near k = (0, 0.53, 0)", "band_gap_with_spin_orbit_eV": 2.21, "least_direct_gap_with_spin_orbit_eV": 2.29}, "structure": {"cell": {"a": 7.892, "b": 13.669, "c": 8.512, "beta": 108.03}, "sites": [["K", "2a", 0, 0, 0], ["K", "4g", 0, 0.3314, 0], ["Nd", "4h", 0, 0.1663, 0.5], ["Sb", "2d", 0, 0.5, 0.5], ["Te", "4i", 0.2472, 0, 0.7148], ["Te", "8j", 0.2337, 0.3376, 0.7143]], "relaxed_in": "r²SCAN+rVV10", "starting_structure": "a calculated one from the Alexandria database"}, "ground_state": {"method": "r²SCAN+rVV10", "program": "our DFT code", "energy_above_hull_meV_per_atom": 8, "band_gap_eV": 2.02, "band_gap_with_spin_orbit_eV": 1.88, "magnetic_order_without_4f_moments": "none"}, "notes_on_the_results": {"notes": ["The gap with spin–orbit coupling is HSE06's, less the 0.14 eV that the coupling takes from the gap in VASP's r²SCAN on this structure. That is only an estimate, and may be too wide, since VASP's band edges weren't searched for. The least direct gap with it is estimated in the same way. The coupling can't be added in our DFT code, since our PAW files with 4f electrons in the core are only scalar-relativistic.", "The remaining notes are on the crystal's structure and ground state.", "The ground state's band edges weren't searched for again with spin–orbit coupling, so its gap with that may be too wide."]}, "run_times": {"this_property": ["Our DFT code, HSE06 single point with band energies (12 atoms, 3×3×3 k-mesh, bands at 10 k-points): 8.6 min on 16 vCPUs (Intel Xeon)."]}}